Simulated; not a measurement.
{"formula": "MgAu6Ge2", "space_group": "C2/m", "property": "band gap", "method": {"name": "HSE06, without phonons or spin–orbit coupling", "program": "dft", "known_error": "In our tests HSE06 closed several narrow gaps, of up to 0.3 eV, and an optical one of 0.75 eV. A zero can also be false where the real crystal has a lower symmetry."}, "structure": {"cell": {"a": 11.066, "b": 4.842, "c": 7.87, "beta": 127.18}, "sites": [["Mg", "2a", 0, 0, 0], ["Au", "4i", 0.1498, 0, 0.8182], ["Au", "4i", 0.325, 0, 0.3608], ["Au", "4i", 0.5373, 0, 0.8612], ["Ge", "4i", 0.1461, 0, 0.4748]], "relaxed_in": "r²SCAN", "starting_structure": "a calculated one from the Alexandria database"}, "values": {"band_gap_eV": 0.0, "band_gap_with_spin_orbit_eV": null}, "ground_state": {"method": "r²SCAN", "program": "dft", "energy_above_hull_meV_per_atom": 126, "band_gap_eV": 0.0, "band_gap_with_spin_orbit_eV": 0.0, "magnetic_order": "none"}, "notes_on_the_results": {"notes": ["HSE06 with spin–orbit coupling wasn't run, since so plain a metal would have no gap with it either."]}, "run_times": {"this_property": ["HSE06 single point with band energies (9 atoms, 108 k-points, bands at 6 k-points): 67 s on 16 vCPUs (AMD EPYC)."]}}